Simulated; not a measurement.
{"film": "amorphous La₂Si₂O₇", "guest": "V", "method": "Plane-wave PAW DFT in our DFT code, at Γ, in fixed periodic cells with one added atom of the guest. Many starts were proposed by a learned potential, and r²SCAN found every structure here, with a cutoff of 330 eV, coarse grids and a held total spin. Energies are single points at those structures, with a free spin and the program's search for lower electronic states, in r²SCAN, r²SCAN+rVV10 and PBEsol at 570 eV, and in HSE06 and DD-PBE0 at 510 eV. (The cutoffs are smooth, and the program's warnings quote their upper ends, 10% higher.) Another method may prefer another site, spin or path than r²SCAN's. DD-PBE0 is PBE0 with 1/ε∞ of exact exchange, here 0.31. A full shell with a wide gap was tested for a magnetic state only in r²SCAN. There is no spin–orbit coupling, and no thermal or zero-point term. A cell's highest filled and lowest empty Kohn–Sham levels are given where they lie at the guest, shifted for its images, which can put them outside the gap.", "cells": "The film is modelled by 6 periodic cells, with no surface, which were chosen from 8 for a low energy, a wide gap and few dangling bonds. First the learned potential PET-MAD-S 1.6 quenched them from the melt at a median rate of about 70 K/ps, with springs to keep hot anions from pairing. r²SCAN, in an earlier build of our DFT code, then aged each by keeping whichever of over 100 local disturbances lowered it, and r²SCAN+rVV10 relaxed it to zero stress. This record uses 2 of them.", "check_against_measurements": "We found no measured energy of solution or charge level to check these against. Ten ions' bonds in silica, two silicate glasses and As₂Se₃ were a mean of 3.7% from those in X-ray absorption, and mostly too long, which missed our mark of 3%. The measured ions have compensating charges nearby, which these lack, and six are in a glass of another composition.", "known_errors": "Cells scatter by a median 0.14 eV, and in 10 trials another seed's first search moved the stablest energy by a mean of 0.15 eV (each about 6% of a typical one), and at worst by 0.65 eV. In cells four times as large, 9 energies at charge +1 moved by a mean of 0.02 eV (about 1%), 16 at +2 by 0.10 eV (2%), and 10 at higher charges by 0.25 eV (5%), and at worst by 0.53 eV. About a tenth of charged sites have a potential that is centred away from the guest, and can be further off. VASP's r²SCAN, at the same structures, differed from 21 energies of solution by a mean of 0.04 eV (1.5%). A search twice as hard found a site over 0.1 eV lower for 16 of 81 charges, and ended that much higher for 3. Real films have rarer and deeper sites, and other defects, than a few small cells do, and their density may differ.", "film_alone": {"atoms_in_a_cell": {"La": 20, "O": 70, "Si": 20}, "density_g_per_cm3": 4.71, "r²SCAN_permittivity_at_Γ_as_a_median_of_three_cells": {"static": 13.55, "optical": 3.24}, "gap_at_Γ_eV": {"r²SCAN": 4.78, "r²SCAN+rVV10": 4.72, "PBEsol": 4.19, "HSE06": 6.01, "DD-PBE0": 7.32}}, "definitions": "An energy of solution is that of moving one atom from its own crystal (bcc V, relaxed in each semilocal method on a dense mesh), or from the vacuum, to the lowest site found in a cell. Any electrons go to or from the middle of that method's gap. A real contact sets another Fermi level, and each eV higher adds the charge × 1 eV, so a negative energy needn't mean that the metal dissolves. A charge is the whole cell's, and needn't be the guest's oxidation state. Its images are corrected by Kumagai and Oba's scheme. Charges from 0 to +5 were tried. A learned potential relaxed over 100 starts in a cell, in its voids and its bonds, and at each charge r²SCAN relaxed the lowest few and some others. In cell 1 r²SCAN also started from low sites found there for Mg and Ta. In cell 2 r²SCAN also started from low sites found there for Fe and Rh. The guest replaces no atom, so a slow reaction with the film could end lower. A charge has values only if r²SCAN leaves no loose electron, hole or spin in the film in at least half of the cells, though the film's own bonds may take up or give a pair of electrons. A level under 0 or over the gap lies in a band. Two of the film's atoms count as bonded up to 0.33 Å over their covalent radii's sum, unless both are Si, Ge, B or P and they share two or more N, O or C neighbours. A bond is listed as broken or made only if their distance also changes by over 0.5 Å, and a metal's contacts with metals, Si or Ge aren't listed.", "stablest_charge_at_mid-gap": {"r²SCAN": "+3", "r²SCAN+rVV10": "+3", "PBEsol": "+3", "HSE06": "+3", "DD-PBE0": "+3"}, "references'_moments_μB": {"the_free_atom": 5.0}, "mean_charge_levels_over_the_valence_edge_eV": {"r²SCAN": {"+4/+3": 1.73, "+3/+2": 2.68, "+2/0": 3.87}, "r²SCAN+rVV10": {"+4/+3": 1.73, "+3/+2": 2.69, "+2/0": 3.85}, "PBEsol": {"+5/+4": 0.67, "+4/+3": 1.82, "+3/+2": 2.63, "+2/0": 3.39}, "HSE06": {"+5/+4": 0.64, "+4/+3": 2.18, "+3/+2": 3.32, "+2/0": 4.76}, "DD-PBE0": {"+5/+4": 1.14, "+4/+3": 2.77, "+3/+2": 3.99, "+2/0": 5.59}}, "methods_agree_on": {"the_stablest_charge": true, "the_sign_from_its_crystal": true, "the_sign_from_the_free_atom": true}, "by_charge": {"0": {"mean_from_its_crystal_eV": {"r²SCAN": 1.0, "r²SCAN+rVV10": 0.84, "PBEsol": 1.74}, "mean_from_the_free_atom_eV": {"r²SCAN": -3.65, "r²SCAN+rVV10": -4.07, "PBEsol": -4.24, "HSE06": -2.95, "DD-PBE0": -2.89}, "r²SCAN_lowest_sites": {"cell 1": {"film's_bonds_changed": {"broken": {"La–O": 38, "Si–O": 6}, "made": {"La–O": 39, "Si–O": 5}}, "neighbours_Å": "O 1.83, O 2.08, O 2.11, Si 2.53", "guest's_Bader_charge_e": 1.28, "cell's_moment_μB": 3.0, "guest's_Hirshfeld_moment_μB": 2.41, "highest_filled_level": {"over_the_film's_valence_edge_eV": 3.32, "share_on_the_guest": 0.66}, "lowest_empty_level": {"over_the_film's_valence_edge_eV": 4.6, "share_on_the_guest": 0.36}, "atoms_within_3.6_Å_of_the_guest_xyz": "O 0.26 1.81 -0.12; O 0.09 -1.04 1.80; O 1.08 -1.69 -0.66; Si -2.51 -0.19 0.22; Si 0.26 -3.10 -0.86; O 2.94 0.20 1.41; Si 0.13 -0.39 3.32; O 0.13 1.22 3.23; La -0.97 2.80 1.84; O -3.10 0.47 1.64"}, "cell 2": {"film's_bonds_changed": {"broken": {"La–O": 3, "Si–O": 1}, "made": {"La–O": 6}}, "guest's_Bader_charge_e": 1.34, "cell's_moment_μB": 3.0, "guest's_Hirshfeld_moment_μB": 2.32, "highest_filled_level": {"over_the_film's_valence_edge_eV": 2.46, "share_on_the_guest": 0.63}, "lowest_empty_level": {"over_the_film's_valence_edge_eV": 4.28, "share_on_the_guest": 0.6}}}}, "+1": {"mean_from_its_crystal_eV": {"r²SCAN": -0.29, "r²SCAN+rVV10": -0.47, "PBEsol": 0.53}, "mean_from_the_free_atom_eV": {"r²SCAN": -4.94, "r²SCAN+rVV10": -5.38, "PBEsol": -5.44, "HSE06": -4.29, "DD-PBE0": -4.3}, "r²SCAN_lowest_sites": {"cell 1": {"charge_correction_in_that_eV": 0.16, "film's_bonds_changed": {"broken": {"La–O": 39, "Si–O": 6}, "made": {"La–O": 38, "Si–O": 5}}, "guest's_Bader_charge_e": 1.52, "cell's_moment_μB": 2.0, "guest's_Hirshfeld_moment_μB": 1.81, "highest_filled_level": {"over_the_film's_valence_edge_eV": 2.34, "share_on_the_guest": 0.75}, "lowest_empty_level": {"over_the_film's_valence_edge_eV": 3.72, "share_on_the_guest": 0.59}}, "cell 2": {"charge_correction_in_that_eV": 0.02, "film's_bonds_changed": {"broken": {"La–O": 7, "Si–O": 1}, "made": {"La–O": 4, "Si–O": 1}}, "guest's_Bader_charge_e": 1.22, "cell's_moment_μB": 4.0, "guest's_Hirshfeld_moment_μB": 2.8, "highest_filled_level": {"over_the_film's_valence_edge_eV": 3.57, "share_on_the_guest": 0.6}}}}, "+2": {"mean_from_its_crystal_eV": {"r²SCAN": -1.97, "r²SCAN+rVV10": -2.13, "PBEsol": -0.86}, "mean_from_the_free_atom_eV": {"r²SCAN": -6.62, "r²SCAN+rVV10": -7.04, "PBEsol": -6.83, "HSE06": -6.46, "DD-PBE0": -6.75}, "r²SCAN_lowest_sites": {"cell 1": {"charge_correction_in_that_eV": 0.41, "film's_bonds_changed": {"broken": {"La–O": 25}, "made": {"La–O": 25}}, "guest's_Bader_charge_e": 1.55, "cell's_moment_μB": 3.0, "guest's_Hirshfeld_moment_μB": 2.55, "highest_filled_level": {"over_the_film's_valence_edge_eV": 2.72, "share_on_the_guest": 0.81}}, "cell 2": {"charge_correction_in_that_eV": 0.33, "film's_bonds_changed": {"broken": {"La–O": 23, "Si–O": 2}, "made": {"La–O": 21, "Si–O": 2}}, "neighbours_Å": "O 2.00, O 2.11, O 2.13, O 2.15, O 2.23, O 2.36", "guest's_Bader_charge_e": 1.55, "cell's_moment_μB": 3.0, "guest's_Hirshfeld_moment_μB": 2.48, "highest_filled_level": {"over_the_film's_valence_edge_eV": 2.7, "share_on_the_guest": 0.81}}}}}, "doubts": ["Some of these results are doubtful; see the notes after them."], "notes_on_the_results": {"doubts": ["At charge 0 in cell 1, the film ends 0.62 eV lower in r²SCAN once the guest is taken out again, and that gain isn't counted.", "At charge +1 in cell 1, the film ends 0.62 eV lower in r²SCAN once the guest is taken out again, and that gain isn't counted.", "At charge +2 in cell 1, the film ends 0.11 eV lower in r²SCAN once the guest is taken out again, and that gain isn't counted.", "At charge +3 in cell 1, the film ends 0.11 eV lower in r²SCAN once the guest is taken out again, and that gain isn't counted.", "At charge +4 in cell 1, the film ends 0.11 eV lower in r²SCAN once the guest is taken out again, and that gain isn't counted.", "At charge +5 in cell 1, the film ends 0.11 eV lower in r²SCAN once the guest is taken out again, and that gain isn't counted."]}, "run_times": ["the guest's starting places, by geometry alone, 2 runs: 10 to 13 s each on 4 vCPUs (AMD EPYC 9755).", "relaxations with a learned potential, and not DFT, 24 runs (111 atoms): 8 to 35 s each on one shared H100.", "relaxations at each charge, in r²SCAN at the searches' cutoff, in our DFT code, 2 runs (111 atoms): 279 to 322 s each on one H100.", "relaxations at each charge, in r²SCAN at the searches' cutoff, in our DFT code, 14 runs (111 atoms): 293 to 5,531 s each on 4 vCPUs (AMD EPYC 9755).", "relaxations of the film with the guest taken out, in r²SCAN at the searches' cutoff, in our DFT code, 13 runs (110 atoms): 248 to 1,512 s each on 4 vCPUs (AMD EPYC 9755).", "single points in r²SCAN, with the search for lower states, in our DFT code, 13 runs (110 atoms): 67 to 609 s each on 8 vCPUs (AMD EPYC 9755).", "single points in r²SCAN, then r²SCAN+rVV10, then PBEsol, with the search for lower states, in our DFT code, 14 runs (110 to 111 atoms): 94 to 632 s each on 8 vCPUs (AMD EPYC, AMD EPYC 9755, Intel Xeon).", "single points in HSE06, then DD-PBE0, with the search for lower states, in our DFT code, 2 runs (110 atoms): 14 to 22 s each on one H200.", "single points in HSE06, then DD-PBE0, with the search for lower states, in our DFT code, 12 runs (111 atoms): 18 to 80 s each on one H100.", "the free atom in r²SCAN, in our DFT code (1 atoms): 92 s on 8 vCPUs (AMD EPYC).", "the free atom in r²SCAN+rVV10, in our DFT code (1 atoms): 97 s on 8 vCPUs (AMD EPYC).", "the free atom in PBEsol, in our DFT code (1 atoms): 85 s on 8 vCPUs (AMD EPYC).", "the free atom in HSE06, in our DFT code (1 atoms): 114 s on 8 vCPUs (AMD EPYC).", "the free atom in DD-PBE0, in our DFT code (1 atoms): 317 s on 8 vCPUs (AMD EPYC 9755).", "the guest's own crystal, relaxed in r²SCAN, in our DFT code (1 atoms): 15 s on 8 vCPUs (AMD EPYC).", "the guest's own crystal, relaxed in r²SCAN+rVV10, in our DFT code (1 atoms): 14 s on 8 vCPUs (AMD EPYC).", "the guest's own crystal, relaxed in PBEsol, in our DFT code (1 atoms): 9 s on 8 vCPUs (AMD EPYC)."]}